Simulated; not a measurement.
{"formula": "Y4SnTe3", "space_group": "I4/mmm", "property": "optical response and colour of a metal", "method": {"name": "r²SCAN+rVV10", "program": "dft", "known_error": "In our tests on 21 metals, its reflectance near 633 nm missed the measured one by 4 percentage points in the median, but by 19 to 28 in copper, TiN and AuAl₂, and in an earlier test by 38 in VN."}, "notes": ["The spectrum is that of independent particles, without local fields or spin–orbit coupling. The free electrons' damping isn't calculated, but taken as 0.1 eV. The transitions between bands are smeared by 0.1 eV, and their lifetimes, which would smooth peaks and dips, are left out.", "A reflectance is a flat surface's at normal incidence, and the colour is that of its mirror reflection in daylight. They and ε are means over polarisations. The film is free-standing and has that mean ε, and the sunlight is AM1.5G. The sphere is far smaller than the wavelength, and a value for a range is a mean over photon energy.", "The lowest plasmon is taken as the first energy at which ε₁ rises through zero with an ε₂ under 2, or under 5 if that zero is sharp. The strongest peak of energy loss can lie far higher. Over 8 eV ε₁ often grazes zero, so the plasmon can be many eV wide, and another zero could have counted. Its energy hasn't been tested against measurement."], "structure": {"cell": {"a": 6.15, "c": 12.377}, "sites": [["Y", "4c", 0, 0.5, 0], ["Y", "4e", 0, 0, 0.2422], ["Sn", "2a", 0, 0, 0], ["Te", "2b", 0, 0, 0.5], ["Te", "4d", 0, 0.5, 0.25]], "relaxed_in": "r²SCAN+rVV10", "starting_structure": "a calculated one from the Alexandria database"}, "values": {"unscreened_plasma_energy_of_free_electrons_eV": 4.15, "least_unscreened_plasma_energy_over_polarisations_eV": 3.78, "polarisation_of_plasmon_and_onset": "across c", "lowest_plasmon_eV": 15.8, "interband_onset_eV": null, "reflectance_percent": {"450 nm": 31, "550 nm": 34, "633 nm": 33, "650 nm": 33}, "permittivity_at_633_nm": {"ε1": 5.1, "ε2": 8.5}, "interband_ε2": {"0.5 eV": 11, "0.75 eV": 5.5, "1 eV": 3.3, "1.25 eV": 4.3, "1.5 eV": 5.1, "2 eV": 8.4, "3 eV": 7.1, "5 eV": 7.7}, "colour_CIELAB": {"L*": 65, "a*": -2, "b*": 3, "C*": 3}, "sunlight_absorbed_by_an_opaque_piece_percent": 59, "daylight_through_a_10_nm_film_percent": 45, "width_of_hyperbolic_range_eV": 0.0, "absorption_of_a_small_sphere_in_water_um2_per_um3": {"400 to 700 nm": 17, "700 to 1350 nm": 14}, "mean_interband_ε2_from_800_to_2500_nm": 5.0}, "ground_state": {"method": "r²SCAN+rVV10", "program": "dft", "energy_above_hull_meV_per_atom": 0, "magnetic_order": "none"}, "notes_on_the_results": {"notes": ["The free electrons' plasma energy is 4.15 eV (4.3 across c and 3.8 along c). The plasmon is given for light polarised across c, where the crystal conducts best. That polarisation's ε₁ first rises through zero at 1.30 eV, but with an ε₂ of 5.7 that is too damped to count as a plasmon. The lowest zero that is sharp, or has little loss, is the plasmon at 15.80 eV.", "Up to 8 eV, the mean ε₂ of the transitions between bands has local peaks of 8.6 at 2.3 eV and 9.4 at 4.4 eV. For light polarised across c, the ε₂ of the transitions between bands is already over 1 at 0.3 eV, the lowest energy that is looked at, so no onset is given. A clear window, in which it stays under 1 just above the plasmon, is looked for only where the plasmon lies under 5 eV.", "At 633 nm, depending on the polarisation, it reflects 32% across c and 35% along c, a contrast of 3 points.", "Between 0.5 and 5 eV, a small sphere of it in water absorbs with its most prominent peak at 1.17 eV, where its cross-section for each volume is 22 μm² per μm³ and ε is −2.8 + 4.9i for the polarisation that absorbs most. By 5 eV that cross-section has risen further, to 46. The sphere's plasmon needs ε₁ near −3.5 and a small ε₂.", "From 5.83 eV to 6.23 eV, ε₁ is negative for one polarisation and positive for another. But to count as hyperbolic it has to be larger in size than ε₂ in both, and no such range is 0.05 eV wide. Within that stretch it comes nearest at 6.13 eV, where ε is −0.76 + 7.4i across c and 0.94 + 8.8i along c."]}, "run_times": {"this_property": ["r²SCAN+rVV10 single point with independent-particle optics (8 atoms, 245 k-points, 84 empty bands): 22 min on 4 vCPUs (AMD EPYC)."]}}